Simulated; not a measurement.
{"formula": "Co2Mn3Ti(PO4)6", "space_group": "P1", "property": "band gap and magnetic moments under pressure", "method": {"name": "r²SCAN+U (U = 2.3 eV on Co, 1.7 eV on Mn and 1.4 eV on Ti), from cells of slightly less and more volume with the shape and atoms relaxed, at 0 K", "program": "dft", "known_error": "In our tests of r²SCAN on nine mostly stiff crystals without moments, the gap's dE/d ln V was on average 1.0 eV from the measured one and its dE/dP 7 meV per GPa, though a soft crystal's error per GPa can be many times that, and those tests say nothing of a magnet's slopes."}, "notes": ["The remaining notes are on the crystal's structure and ground state.", "In our tests on oxides, the gap in r²SCAN with a U missed measured ones by 0.5 eV on average, and was about as often too wide as too narrow.", "r²SCAN+U can choose the wrong magnetic order, or give one to a crystal that really has none.", "With a U, an order of the d orbitals can distort a crystal far more than it really does."], "caution": "Some of these results are doubtful; see the notes after them.", "values": {"gap_slope_with_pressure_meV_per_GPa": 2.4, "gap_slope_with_log_volume_eV": -0.32, "least_direct_gap_slope_with_log_volume_eV": 0.17, "log_moment_slope_with_log_volume": 0.2, "hydrostatic_bulk_modulus_GPa": 137}, "structure": {"cell": {"a": 8.254, "b": 8.44, "c": 8.509, "alpha": 119.69, "beta": 118.85, "gamma": 90}, "sites": [["Co", "1a", 0, 0, 0], ["Co", "1a", 0.4966, 0.4972, 0.9922], ["Mn", "1a", 0.1326, 0.8549, 0.7058], ["Mn", "1a", 0.3575, 0.6428, 0.2844], ["Mn", "1a", 0.8539, 0.1403, 0.2781], ["Ti", "1a", 0.6419, 0.3575, 0.7083], ["P", "1a", 0.044, 0.5341, 0.7747], ["P", "1a", 0.2434, 0.0393, 0.4953], ["P", "1a", 0.4558, 0.2547, 0.2108], ["P", "1a", 0.5415, 0.7559, 0.7969], ["P", "1a", 0.7451, 0.9539, 0.4895], ["P", "1a", 0.9508, 0.4531, 0.2004], ["O", "1a", 0.0428, 0.7317, 0.8062], ["O", "1a", 0.0782, 0.0571, 0.3147], ["O", "1a", 0.1142, 0.4875, 0.1739], ["O", "1a", 0.1859, 0.0073, 0.6233], ["O", "1a", 0.2433, 0.5497, 0.9426], ["O", "1a", 0.2584, 0.0999, 0.0539], ["O", "1a", 0.3028, 0.8791, 0.3692], ["O", "1a", 0.3784, 0.816, 0.8217], ["O", "1a", 0.403, 0.2379, 0.6646], ["O", "1a", 0.4443, 0.4177, 0.1741], ["O", "1a", 0.5154, 0.3315, 0.4427], ["O", "1a", 0.5189, 0.7028, 0.59], ["O", "1a", 0.5619, 0.59, 0.8317], ["O", "1a", 0.5837, 0.7581, 0.3119], ["O", "1a", 0.6134, 0.1817, 0.1769], ["O", "1a", 0.6728, 0.1129, 0.5993], ["O", "1a", 0.7443, 0.919, 0.9822], ["O", "1a", 0.7497, 0.4227, 0.0102], ["O", "1a", 0.8103, 0.9947, 0.3699], ["O", "1a", 0.8886, 0.4899, 0.8101], ["O", "1a", 0.9084, 0.9467, 0.6767], ["O", "1a", 0.9399, 0.2528, 0.1704], ["O", "1a", 0.9746, 0.6068, 0.4066], ["O", "1a", 0.9927, 0.3742, 0.5494]], "relaxed_in": "r²SCAN+U (U = 2.3 eV on Co, 1.7 eV on Mn and 1.4 eV on Ti)", "starting_structure": "a calculated one from the Alexandria database"}, "ground_state": {"method": "r²SCAN+U", "program": "dft", "energy_above_hull_meV_per_atom": 34, "band_gap_eV": 0.8, "magnetic_order": "ferrimagnetic", "kind_of_order_is_decided_in_this_method": false}, "notes_on_the_results": {"notes": ["With 2% less and more volume (steps of 0.02 in ln V), and the shape and atoms relaxed, in the same magnetic order, the pressure changes by +2.87 and −2.60 GPa, which is a bulk modulus of 137 GPa. Each 1% of volume changes a by 0.29%, b by 0.27% and c by 0.42%, and the angles too.", "The r²SCAN+U gap changes by +9 meV when squeezed and by −4 meV when stretched, so dE/d ln V is −0.32 eV and dE/dP is 2.4 meV per GPa. The two sides differ, so that slope is rough.", "The least direct gap changes by −7 meV when squeezed and by 0 meV when stretched, so its dE/d ln V is 0.17 eV and its dE/dP is −1.2 meV per GPa. The two sides differ, so that slope is rough.", "The integral of the spin density's size, which is 0.49 μB per atom, changes by −0.38% when squeezed and by +0.43% when stretched, so d ln m/d ln V is 0.20. The net moment doesn't change.", "A slope of under 1 eV in the volume is within the method's error, so even its sign is unsure.", "The remaining notes are on the crystal's structure and ground state.", "The crystal's relaxation began in space group R3 with 36 atoms in the primitive cell, and didn't keep that symmetry.", "The magnetic order is undecided, since the lowest states are too close to rank with confidence."]}, "run_times": {"this_property": ["r²SCAN+U relaxation in a fixed cell, 11 runs (36 atoms, 5×5×5 k-mesh, spin-polarised): from 8.9 min (6 steps) to 33 min (7 steps) on 16 vCPUs, summing to 4.2 h.", "r²SCAN+U single point with band energies, 3 runs (36 atoms, 5×5×5 k-mesh, bands at 51 k-points, spin-polarised): 1.8 to 8.3 min each on 16 vCPUs, summing to 13 min.", "Together these used 71 vCPU-hours."]}}